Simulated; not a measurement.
{"formula": "TlCr3O8", "space_group": "C2/m", "property": "band gap", "method": {"name": "HSE06, without phonons or spin–orbit coupling, but for the values that name the coupling", "program": "dft", "known_error": "In our tests on 44 magnetic insulators of 3d metals, HSE06 missed the measured gap, mostly an edge of absorption, by 0.7 eV on average, and was usually too wide."}, "notes": ["Whether the gap is direct is judged in the zone of the magnetic cell, which is twice as large as the crystal's primitive cell and folds its bands.", "Excitations within a partly filled d shell can absorb light far below this gap.", "That is with the moments along c, and is only an estimate, since a magnet's band edges may be other states in the two methods.", "The remaining notes are on the crystal's structure and ground state.", "r²SCAN+U can choose the wrong magnetic order, or give one to a crystal that really has none."], "values": {"band_gap_eV": 3.02, "gap_type": "indirect", "least_direct_gap_eV": 3.07, "band_gap_with_spin_orbit_eV": 3.01, "sizes_of_the_largest_moments_within_atomic_spheres_μB": {"Cr": 2.36}}, "structure": {"cell": {"a": 8.621, "b": 5.455, "c": 7.803, "beta": 95.6}, "sites": [["Tl", "2a", 0, 0, 0], ["Cr", "2c", 0, 0, 0.5], ["Cr", "4i", 0.3749, 0, 0.7005], ["O", "4i", 0.2243, 0, 0.5558], ["O", "4i", 0.3235, 0, 0.892], ["O", "8j", 0.0182, 0.249, 0.3228]], "relaxed_in": "r²SCAN+U (U = 1 eV on Cr)", "starting_structure": "a calculated one from the Materials Project"}, "ground_state": {"method": "r²SCAN+U", "program": "dft", "energy_above_hull_meV_per_atom": 0, "band_gap_eV": 1.89, "band_gap_with_spin_orbit_eV": 1.88, "magnetic_order": "antiferromagnetic"}, "notes_on_the_results": {"notes": ["The gap with spin–orbit coupling is HSE06's, less the 0.01 eV that the coupling takes from the gap in r²SCAN+U on this structure."]}, "run_times": {"this_property": ["HSE06 single point with band energies (24 atoms, 24 k-points, bands at 7 k-points, spin-polarised): 81 s on 16 vCPUs (Intel Xeon)."]}}